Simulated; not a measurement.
{"property": "formation energy and charge levels of a defect in a 2D semiconductor or insulator", "host": "monolayer SnSe (puckered)", "formula": "SnSe", "defect": "an adatom of Au", "symbol": "Au_ad", "series": ["Adatoms on monolayer SnSe, with what is put in changing", "Monolayers with Au as an adatom, with the host changing"], "method": "Plane-wave PAW DFT in our DFT code, on a free-standing monolayer that repeats only in its plane, with no symmetry and no vibrations. r²SCAN+rVV10 made 103 rough relaxations in a cell of 48 sites at one k-point, from different sites, remade bonds, random moves and net spins, and from the lowest neutral shapes among 120 relaxations in the learned potential PET-MAD and in another. r²SCAN+rVV10 relaxed the lowest few at each charge in the main cell of 100 sites at Γ, and HSE06, which has no dispersion here, relaxed the lowest few of those, and each charge's shape at the next. r²SCAN+rVV10 also tried HSE06's lowest. rev-vdW-DF2 relaxed only r²SCAN+rVV10's lowest, or failing that HSE06's. Each of these three functionals has its own lattice, which is held. Forces were brought under 0.025 eV/Å. The charges from −2 to +2 were tried. The screened hybrid is a single point on HSE06's structure. It is r²SCAN with a share of exact exchange that follows the sheet's calculated screening, from 7% at short range to 100% at long range. Spin–orbit coupling is only in the values that name it, which are single points with any moment along the normal. Each listed charge's lowest state in the main cell was tested by our DFT code's search for lower electronic states. A charged cell is corrected to a lone defect by our own form of the dielectric-slab correction (after Komsa and others, Phys. Rev. X 4, 031044), with r²SCAN+rVV10's static polarisabilities and the far atoms' potentials.", "lab_check_and_known_error": "This kind missed its lab check for levels, sites and ionisation energies, and passed it for the type of doping. The levels were measured by tunnelling in Mo and W dichalcogenides on substrates, while these sheets are free, and are themselves uncertain by 0.1 to 0.35 eV. With spin–orbit shifts added, HSE06's one-electron levels missed 21 measured depths by 0.30 eV on average (14% of the gap, against a mark of 10%), mostly by being shallower, and ordered 87% of clearly different pairs rightly. Its charge transition levels missed 12 by 0.29 eV (15%), the screened hybrid's by 0.27 (14%), and both ordered only 55% rightly. HSE06 had the measured type of doping in 24 of 26 cases, and the site, shape or spin in 10 of 14, some of them measured on thicker crystals, and two hosts' ionisation energies missed by 3% on average. Before doubtful measurements were set aside those were 25 of 29, 10 of 15 and, for three hosts, 6%. No formation energy was checked against a measurement. In r²SCAN+rVV10, and mostly in Mo and W dichalcogenides, a cell about twice as large moved formation energies and levels by 0.02 eV on average (under 1% of the mean energy or gap), though a shallow carrier's can move by 0.2. In that functional VASP repeated 49 formation energies to 0.02 eV on average (0.7% of their mean size), and 99 levels to under 0.01 eV (0.3% of the gap). In 59 cases from across this kind, a search with three times the starts found an HSE06 state that was over 0.1 eV lower (4% of a typical gap) at 10 of 195 charges, by up to 0.85 eV, though at none in a Mo or W dichalcogenide.", "definitions": "A defect counts as named while its guests stay near their sites and no other atom leaves its own by most of a bond. Other defects of the same atoms, such as swaps, weren't searched in full. Charge transition levels are thermodynamic, between the lowest shapes and spins found at each charge, and include the weakly screened energy of charging a sheet in vacuum. Of the band gaps, only the screened hybrid's and G₀W₀'s have that energy too, so a level just beyond another method's edge (a negative depth) can be inside a free sheet's gap. The screened hybrid's depths can be a few tenths of an eV too large, as its gap is mostly wider than G₀W₀'s and lacks spin–orbit coupling. A substrate or a dielectric would narrow the gap, and make donors and acceptors shallower. A carrier spreads over the cell if its mean weight on the outer half of the atoms is over 60% of that on all. A charge that is only such a carrier isn't counted, and a method that doesn't hold a charge has no value for its levels. A defect that is positive at mid-gap acts as a donor, and one that is negative as an acceptor, while a neutral one may still be a deep trap. There two charges are given where a level lies within 0.1 eV, and a neutral defect's spread carrier counts as given up. The screening length is 2π times the in-plane polarisability. One-electron levels are Kohn–Sham eigenvalues above that method's valence band, aligned by the far atoms with no charge correction. They're among the ten bands on either side of the last filled one, less those that spread over the cell. Without spin or spin–orbit coupling each holds two electrons. HSE06's solid reservoirs have r²SCAN+rVV10's cells, which are scaled to its own minimum unless they hold layers, chains or molecules. In a limit that is rich in one of the host's elements, the monolayer sets the other's, and no further compound is considered. A method in which the monolayer is unstable against its elements has no such limits. Heights count from the bent sheet, and nearest atoms are in Å from the defect's middle, with z along the normal. Moments are Hirshfeld's. A small v is a vacancy.", "notes": ["Au_ad(-2) bends or strains the whole cell, so its energy depends on the cell's size.", "Au_ad(-2) fits the model of its charge poorly, so its correction is less sure.", "At the charge +2, r²SCAN+rVV10 didn't hold a further hole at the defect."], "host_values": {"lattice_constants_Å": {"HSE06": [4.196, 4.51], "r²SCAN+rVV10": [4.168, 4.492], "rev-vdW-DF2": [4.267, 4.393]}, "bonds_in_HSE06_Å": {"Sn–Se": [2.69, 2.82]}, "band_gap_eV": {"HSE06": 1.6, "screened hybrid": 2.19, "r²SCAN+rVV10": 1.39, "rev-vdW-DF2": 1.01, "r²SCAN+rVV10 with spin–orbit coupling": 1.3, "G₀W₀ from r²SCAN, on HSE06's structure": 2.22}, "valence_band_from_the_vacuum_eV": {"HSE06": -4.77, "screened hybrid": -5.08, "r²SCAN+rVV10": -4.65, "rev-vdW-DF2": -4.53, "r²SCAN+rVV10 with spin–orbit coupling": -4.64}, "static_screening_length_in_r²SCAN+rVV10_Å": 116.7, "carriers_trapped_by_the_perfect_sheet": {"about": "In the same cells and methods, the sheet with no defect was searched for a pair of holes or of electrons that traps itself, from joined atoms and broken bonds, and in HSE06 for a single carrier, from a few distortions. A positive depth means that they are lower trapped than in the band, and a negative one that the state is metastable. No barrier to trapping was calculated, and none of this was checked against a measurement.", "states": [{"carriers": "two electrons", "structure_in_HSE06": "Of the host's atoms, these have drawn together: Se–Sn from 3.37 to 2.87 Å, Se–Sn from 3.37 to 2.95 Å and Sn–Sn from 4.20 to 3.13 Å. Of the host's atoms, these have drawn apart: Se–Sn from 2.82 to 3.43 Å (×2). The sheet bends by 0.4 Å across the cell.", "transition": "(0/-2)", "below_the_conduction_band_eV": {"HSE06": -0.22, "screened hybrid": 0.1, "r²SCAN+rVV10": -0.31}}]}, "formation_energy_eV_per_formula_unit": {"HSE06": -0.79, "r²SCAN+rVV10": -0.65, "rev-vdW-DF2": -0.69}}, "formation_energy_when_neutral_eV": {"from fcc Au": {"HSE06": 1.62, "r²SCAN+rVV10": 1.83, "rev-vdW-DF2": 1.7}}, "energy_released_as_the_free_neutral_atom_joins_the_sheet_eV": {"HSE06": 1.3, "r²SCAN+rVV10": 1.99, "rev-vdW-DF2": 1.67}, "charge_with_the_Fermi_level_at_mid_gap": {"HSE06": "+1", "screened hybrid": "+1", "r²SCAN+rVV10": "+1", "rev-vdW-DF2": "+1 or -1"}, "charges_stable_within_the_gap": {"HSE06": [1, -1], "screened hybrid": [1, -1]}, "charge_transition_levels": [{"transition": "(+1/0)", "from_the_vacuum_eV": {"HSE06": -3.65, "screened hybrid": -3.77, "r²SCAN+rVV10": -3.76, "rev-vdW-DF2": -3.72, "r²SCAN+rVV10 with spin–orbit coupling": -3.75}, "above_the_valence_band_eV": {"HSE06": 1.12, "screened hybrid": 1.32, "r²SCAN+rVV10": 0.89, "rev-vdW-DF2": 0.81, "r²SCAN+rVV10 with spin–orbit coupling": 0.89}, "below_the_conduction_band_eV": {"HSE06": 0.48, "screened hybrid": 0.88, "r²SCAN+rVV10": 0.5, "rev-vdW-DF2": 0.2, "r²SCAN+rVV10 with spin–orbit coupling": 0.41}, "notes_on_the_results": {"caution": ["In HSE06 the charge 0 is never the lowest (negative U)."]}}, {"transition": "(0/-1)", "from_the_vacuum_eV": {"HSE06": -3.95, "screened hybrid": -3.93, "r²SCAN+rVV10": -3.94, "rev-vdW-DF2": -4.3, "r²SCAN+rVV10 with spin–orbit coupling": -3.9}, "above_the_valence_band_eV": {"HSE06": 0.83, "screened hybrid": 1.15, "r²SCAN+rVV10": 0.71, "rev-vdW-DF2": 0.24, "r²SCAN+rVV10 with spin–orbit coupling": 0.74}, "below_the_conduction_band_eV": {"HSE06": 0.77, "screened hybrid": 1.04, "r²SCAN+rVV10": 0.68, "rev-vdW-DF2": 0.78, "r²SCAN+rVV10 with spin–orbit coupling": 0.56}, "notes_on_the_results": {"caution": ["In HSE06 the charge 0 is never the lowest (negative U)."]}}, {"transition": "(-1/-2)", "caution": "Some of these results are doubtful; see the notes after them.", "from_the_vacuum_eV": {"HSE06": -2.72, "screened hybrid": -2.85, "r²SCAN+rVV10": -2.8, "r²SCAN+rVV10 with spin–orbit coupling": -2.86}, "above_the_valence_band_eV": {"HSE06": 2.05, "screened hybrid": 2.23, "r²SCAN+rVV10": 1.85, "r²SCAN+rVV10 with spin–orbit coupling": 1.79}, "below_the_conduction_band_eV": {"HSE06": -0.45, "screened hybrid": -0.04, "r²SCAN+rVV10": -0.47, "r²SCAN+rVV10 with spin–orbit coupling": -0.48}, "notes_on_the_results": {"caution": ["In HSE06 and the screened hybrid the perfect sheet's own level for trapped electrons is deeper than this one or within 0.2 eV of it, so in this step the defect holds them little better, if at all. At the charge -2 the same atoms were 0.2 eV lower as another defect, in r²SCAN+rVV10's rough search, though against the neutral state the counted one then gained most of that in the main cell."]}}, {"transition": "(+1/-1)", "from_the_vacuum_eV": {"HSE06": -3.8, "screened hybrid": -3.85, "r²SCAN+rVV10": -3.85, "rev-vdW-DF2": -4.01, "r²SCAN+rVV10 with spin–orbit coupling": -3.83}, "above_the_valence_band_eV": {"HSE06": 0.98, "screened hybrid": 1.23, "r²SCAN+rVV10": 0.8, "rev-vdW-DF2": 0.52, "r²SCAN+rVV10 with spin–orbit coupling": 0.82}, "below_the_conduction_band_eV": {"HSE06": 0.62, "screened hybrid": 0.96, "r²SCAN+rVV10": 0.59, "rev-vdW-DF2": 0.49, "r²SCAN+rVV10 with spin–orbit coupling": 0.48}}], "agreement_of_the_methods": "HSE06, r²SCAN+rVV10 and rev-vdW-DF2 agree on the sign of the formation energy from the elements, and span 0.21 eV, or 11% of the largest. HSE06, screened hybrid, r²SCAN+rVV10 and rev-vdW-DF2 agree on its charge at mid-gap, though a level lies close to there. From the vacuum, the 4 functionals' (+1/0) levels span 0.12 eV, or 8% of HSE06's gap. From the vacuum, the 4 functionals' (0/-1) levels span 0.37 eV, or 23% of HSE06's gap. From the vacuum, the 3 functionals' (-1/-2) levels span 0.13 eV, or 8% of HSE06's gap. From the vacuum, the 4 functionals' (+1/-1) levels span 0.21 eV, or 13% of HSE06's gap.", "states": [{"charge": 1, "method": "HSE06", "net_spin_μB": 0, "structure": "One Au lies 0.22 Å beyond the sheet's outer plane of atoms, with 2 Se at 2.45 Å and 2 Sn at 2.80 and 2.94 Å. Of the host's atoms, these have drawn together: Se–Sn from 3.37 to 2.83 Å (×2). Of the host's atoms, these have drawn apart: Se–Sn from 2.82 to 3.84 Å (×2). The sheet bends by 0.3 Å across the cell.", "Bader_charges_e": ["Au -0.16"], "one_electron_levels_in_the_gap_eV": {"HSE06": [], "r²SCAN+rVV10 with spin–orbit coupling": []}, "charge_correction_eV": 0.44, "nearest_atoms": ["Au 0.00 0.00 1.90", "Se 2.43 -0.18 1.65", "Se -2.43 -0.17 1.65", "Sn -0.01 2.79 1.67", "Sn 0.00 -2.93 1.68", "Sn 2.14 -0.45 -1.03", "Sn -2.14 -0.45 -1.03", "Se 0.00 -2.34 -0.93", "Se 0.00 2.33 -0.95"], "next_states_found": [{"higher_by_eV": {"HSE06": 0.19}, "net_spin_μB": 0, "structure": "One Au lies 0.26 Å beyond the sheet's outer plane of atoms, with 2 Se at 2.46 and 2.49 Å and 2 Sn at 2.77 Å. Of the host's atoms, these have drawn together: Se–Sn from 3.37 to 2.95 Å and Se–Sn from 3.37 to 2.97 Å. Of the host's atoms, these have drawn apart: Se–Sn from 2.82 to 3.61 Å and Se–Sn from 2.82 to 3.64 Å. The sheet bends by 0.3 Å across the cell."}, {"higher_by_eV": {"HSE06": 0.45}, "net_spin_μB": 0, "structure": "One Au lies 1.06 Å beyond the sheet's outer plane of atoms, in a hollow, with 1 Se at 2.47 Å and 2 Sn at 2.68 Å. The sheet bends by 0.2 Å across the cell."}]}, {"charge": 0, "method": "HSE06", "net_spin_μB": 1, "structure": "One Au lies 1.31 Å beyond the sheet's outer plane of atoms, in a hollow, with 1 Se at 2.54 Å and 2 Sn at 2.74 Å. The sheet bends by 0.2 Å across the cell.", "largest_moments_μB": ["Au 0.33", "Se 0.10", "Sn 0.08", "Sn 0.08", "Se 0.06", "Se 0.06"], "Bader_charges_e": ["Au -0.35"], "one_electron_levels_in_the_gap_eV": {"HSE06": ["0.47: up, filled, 38% on Se, 33% on Sn, 29% on Au", "1.07: down, empty, 39% on Sn, 35% on Se, 26% on Au"], "r²SCAN+rVV10 with spin–orbit coupling": ["0.33: filled", "0.76: empty"]}, "nearest_atoms": ["Au 0.00 0.00 2.93", "Se 0.00 1.92 1.25", "Sn 2.04 -1.43 1.78", "Sn -2.04 -1.43 1.78", "Se 0.00 -3.27 1.32"], "next_states_found": [{"higher_by_eV": {"HSE06": 0.09}, "net_spin_μB": 1, "structure": "One Sn lies 0.09 Å outwards and 1.09 Å sideways from a site of Sn, with 1 Au at 2.69 Å, 3 Se at 2.71, 2.84 and 2.94 Å and 1 Sn at 3.24 Å. From it, that site's other neighbours are 1 Se at 4.09 Å. One Au lies 0.32 Å beyond the sheet's outer plane of atoms, in a hollow, with 2 Se at 2.51 Å and 2 Sn at 2.69 and 2.91 Å. The sheet bends by 0.4 Å across the cell."}, {"higher_by_eV": {"HSE06": 0.15}, "net_spin_μB": 1, "structure": "One Au lies 0.23 Å beyond the sheet's outer plane of atoms, with 2 Se at 2.45 Å and 2 Sn at 2.79 and 2.91 Å. Of the host's atoms, these have drawn together: Se–Sn from 3.37 to 2.86 Å (×2). Of the host's atoms, these have drawn apart: Se–Sn from 2.82 to 3.82 Å (×2). The sheet bends by 0.3 Å across the cell."}]}, {"charge": -1, "method": "HSE06", "net_spin_μB": 0, "structure": "One Au lies 2.24 Å beyond the sheet's outer plane of atoms, bridging two atoms, with 2 Sn at 2.81 Å.", "Bader_charges_e": ["Au -0.58"], "one_electron_levels_in_the_gap_eV": {"HSE06": ["0.12: filled, 48% on Se, 34% on Sn, 18% on Au"], "r²SCAN+rVV10 with spin–orbit coupling": ["0.11 (×2): filled"]}, "charge_correction_eV": 0.51, "nearest_atoms": ["Au 0.00 0.00 3.68", "Sn 1.91 -0.38 1.65", "Sn -1.91 -0.38 1.65", "Se 0.00 2.18 1.06", "Se 0.00 -2.32 1.14"], "next_states_found": [{"higher_by_eV": {"HSE06": 0.01}, "net_spin_μB": 0, "structure": "One Au lies 2.30 Å beyond the sheet's outer plane of atoms, bridging two atoms, with 2 Sn at 2.75 and 2.91 Å."}, {"higher_by_eV": {"HSE06": 0.21}, "net_spin_μB": 0, "structure": "One Au lies 1.43 Å beyond the sheet's outer plane of atoms, with 2 Sn at 2.65 and 2.79 Å and 1 Se at 2.90 Å. Of the host's atoms, these have drawn together: Se–Sn from 3.37 to 2.90 Å. Of the host's atoms, these have drawn apart: Se–Sn from 2.82 to 3.96 Å. The sheet bends by 0.4 Å across the cell."}]}, {"charge": -2, "method": "HSE06", "net_spin_μB": 1, "structure": "One Sn lies 0.41 Å outwards and 1.16 Å sideways from a site of Sn, with 1 Au at 2.64 Å, 2 Se at 2.70 and 2.84 Å and 1 Sn at 3.08 Å. From it, that site's other neighbours are 2 Se at 3.26 and 4.42 Å. One Au lies 1.22 Å beyond the sheet's outer plane of atoms, in a hollow, with 2 Sn at 2.64 and 2.70 Å and 1 Se at 2.85 Å. Of the host's atoms, these have drawn together: Se–Sn from 3.37 to 2.86 Å and Se–Sn from 3.37 to 2.91 Å. Of the host's atoms, these have drawn apart: Se–Sn from 2.82 to 3.39 Å. The sheet bends by 0.8 Å across the cell.", "largest_moments_μB": ["Sn 0.27", "Au 0.13", "Sn 0.13", "Sn 0.11"], "Bader_charges_e": ["Sn +0.71", "Au -0.54"], "one_electron_levels_in_the_gap_eV": {"HSE06": ["0.85: up, filled, 60% on Sn, 27% on Se, 13% on Au", "0.12: down, filled, 44% on Sn, 39% on Se, 18% on Au", "1.41: down, empty, 62% on Sn, 27% on Se, 11% on Au"], "r²SCAN+rVV10 with spin–orbit coupling": ["0.08: filled", "0.78: filled", "1.17: empty"]}, "charge_correction_eV": 1.78, "nearest_atoms": ["Sn -1.17 0.11 -2.46", "Au 1.31 0.32 -3.33", "Se -0.26 -0.05 0.07", "Sn 3.67 -0.79 -2.63", "Se -2.16 2.65 -1.67", "Se 1.96 2.67 -1.85", "Sn -4.14 -0.69 -2.18", "Se -2.42 -2.84 -1.81", "Se 2.05 -2.86 -1.86", "Sn 1.89 1.70 0.63", "Sn -2.16 1.78 0.89", "Sn 1.99 -2.65 0.79", "Sn -2.24 -2.68 0.86"]}], "lowest_neutral_shapes_of_the_search": [{"method": "r²SCAN+rVV10, roughly, in the small cell", "above_the_lowest_eV": 0.0, "net_spin_μB": 1, "structure": "One Au lies 1.30 Å beyond the sheet's outer plane of atoms, in a hollow, with 1 Se at 2.53 Å and 2 Sn at 2.71 and 2.73 Å."}, {"method": "r²SCAN+rVV10, roughly, in the small cell", "above_the_lowest_eV": 0.14, "net_spin_μB": 1, "structure": "One Au lies 1.83 Å beyond the sheet's outer plane of atoms, bridging two atoms, with 2 Sn at 2.63 and 2.83 Å."}, {"method": "r²SCAN+rVV10, roughly, in the small cell", "above_the_lowest_eV": 0.15, "net_spin_μB": 1, "structure": "One Au lies 0.23 Å beyond the sheet's outer plane of atoms, with 2 Se at 2.48 and 2.54 Å and 2 Sn at 2.73 and 2.80 Å. Of the host's atoms, these have drawn together: Se–Sn from 3.36 to 2.96 Å and Se–Sn from 3.36 to 2.97 Å. Of the host's atoms, these have drawn apart: Se–Sn from 2.81 to 3.67 Å and Se–Sn from 2.81 to 3.86 Å. The sheet bends by 0.1 Å across the cell."}, {"method": "r²SCAN+rVV10, roughly, in the small cell", "above_the_lowest_eV": 0.2, "net_spin_μB": 1, "structure": "One Au lies 0.23 Å beyond the sheet's outer plane of atoms, with 2 Se at 2.43 and 2.45 Å and 2 Sn at 2.77 and 2.83 Å. Of the host's atoms, these have drawn together: Se–Sn from 3.36 to 2.82 Å. Of the host's atoms, these have drawn apart: Se–Sn from 2.81 to 3.49 Å and Se–Sn from 2.81 to 4.09 Å. The sheet bends by 0.2 Å across the cell."}], "run_times": ["r²SCAN+rVV10 single point in our DFT code (48 atoms): 23 s on 4 vCPUs (AMD EPYC).", "r²SCAN+rVV10 rough relaxations of the search, up to eight in turn, in our DFT code, 16 runs (49 atoms): 73 to 7,154 s each on 4 vCPUs (AMD EPYC, Intel Xeon).", "relaxations with a learned potential, and not DFT (49 atoms): 10 s on one shared H100.", "relaxations with the learned potential PET-MAD, and not DFT (49 atoms): 139 s on 16 vCPUs (AMD EPYC).", "r²SCAN+rVV10 single point in our DFT code, 6 runs (100 to 101 atoms): 40 to 295 s each on 16 vCPUs (AMD EPYC, Intel Xeon).", "r²SCAN+rVV10 relaxation in our DFT code, 11 runs (101 atoms): 90 to 476 s each on 16 vCPUs (AMD EPYC, Intel Xeon).", "HSE06 single point in our DFT code (100 atoms): 12 s on one H200.", "HSE06 relaxation in our DFT code, 11 runs (101 atoms): 12 to 28 s each on one H200.", "r²SCAN+rVV10 rough relaxations of the search, up to eight in turn, in our DFT code, in which at least one calculation stopped for want of memory (49 atoms): 4,678 s on 4 vCPUs (Intel Xeon).", "r²SCAN+rVV10 rough relaxations of the search, up to eight in turn, in our DFT code, 2 runs (49 atoms): 1,398 to 1,461 s each on 16 vCPUs (Intel Xeon).", "HSE06 relaxation in our DFT code, 4 runs (101 atoms): 375 to 1,485 s each on 16 vCPUs (AMD EPYC, Intel Xeon).", "HSE06 search for a lower electronic state in our DFT code, 3 runs (101 atoms): 32 to 39 s each on one H200.", "r²SCAN+rVV10 search for a lower electronic state in our DFT code, 5 runs (101 atoms): 175 to 793 s each on 16 vCPUs (AMD EPYC, Intel Xeon).", "screened hybrid single point in our DFT code (100 atoms): 36 s on one H200.", "screened hybrid single point with a search for a lower electronic state in our DFT code, 3 runs (101 atoms): 45 to 100 s each on one H200.", "rev-vdW-DF2 single point in our DFT code (100 atoms): 33 s on 16 vCPUs (AMD EPYC).", "rev-vdW-DF2 relaxation with a search for a lower electronic state in our DFT code, 4 runs (101 atoms): 85 to 490 s each on 16 vCPUs (AMD EPYC, Intel Xeon).", "r²SCAN+rVV10 spin–orbit single point in our DFT code (100 atoms): 15 s on one H200.", "r²SCAN+rVV10 spin–orbit single point with a search for a lower electronic state in our DFT code, 3 runs (101 atoms): 18 to 31 s each on one H200.", "HSE06 search for a lower electronic state in our DFT code, in which at least one calculation stopped for want of memory, 2 runs (101 atoms): 718 to 1,786 s each on 16 vCPUs (AMD EPYC, Intel Xeon).", "HSE06 search for a lower electronic state in our DFT code, 2 runs (101 atoms): 531 to 745 s each on 60 vCPUs (AMD EPYC, Intel Xeon).", "HSE06 search for a lower electronic state in our DFT code (101 atoms): 1,033 s on 32 vCPUs (Intel Xeon).", "screened hybrid single point with a search for a lower electronic state in our DFT code (101 atoms): 7,968 s on 32 vCPUs (Intel Xeon).", "r²SCAN+rVV10 spin–orbit single point with a search for a lower electronic state in our DFT code (101 atoms): 690 s on 32 vCPUs (Intel Xeon)."]}